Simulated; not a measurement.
{"reaction": "SnCl2(OH2) → SnCl2 + H2O", "what": "Loss of OH2 from aquadichlorotin as a neutral molecule, in the gas", "ligands": {"OH2": "aqua"}, "about": "Each species is calculated as one uncharged molecule in vacuum, in its lowest form found, whatever its form in a real solid, liquid or vapour. Molecules are chosen to fill series, and some have never been made.", "series": ["Loss of OH2 from MCl2(OH2) as a neutral molecule, in the gas", "Loss of L from SnCl2L as a neutral molecule, in the gas"], "method": {"program": "The DFT code, in Gaussian basis sets, with all electrons and scalar relativity (X2C).", "structures": "Shapes, conformers and spins were searched with the learned potential OrbMol-v2. The lowest few of each spin were then relaxed in PBE0-D3(BJ), which also gave the harmonic vibrations. That used x2c-TZVPPall on C and H, and the energies' basis on other atoms.", "energies": "Single points on those structures, each with a search for lower electronic states, in x2c-TZVPPall (quadruple zeta from K on) with added diffuse functions, and with no counterpoise correction. Open shells are unrestricted, and so is a singlet where that lowers it. Each species has the spin that is lowest in ωB97M-V, which is the main method. ωB97M(2) is a double hybrid.", "CCSD(T)": "On restricted Hartree–Fock orbitals, in x2c-TZVPPall, plus MP2's change on going to x2c-QZVPPall with added diffuse functions. Hf to Hg instead have cc-pwCVTZ-PP and cc-pwCVQZ-PP, with core potentials. The valence is correlated, with any shells just under it, and the rest is frozen. It isn't extrapolated to a complete basis.", "thermal_terms": "An ideal gas at 1 bar, of rigid rotors with PBE0-D3(BJ)'s unscaled harmonic vibrations. The entropy of modes under about 100 cm⁻¹ is damped by Grimme's formula. Only one conformer counts, so entropies and free energies of floppy molecules are rough. All the methods share these terms, and the spin–orbit shift.", "charges_and_bond_orders": "Intrinsic charges and spin populations come from the DFT code's own form of intrinsic atomic orbitals, and bond orders are Wiberg–Mayer indices in similar orbitals.", "spin_orbit_coupling": "Its shift is that of self-consistent two-component PBE0, in a triple-zeta basis with spin–orbit core potentials on heavy atoms. A light degenerate radical has its first-order lowering instead, and a free F, Cl or Br atom has its hydride's shift plus that lowering (an atom's from the DFT code's built-in PBE atom)."}, "check_against_measurements": "This reaction counts as unchecked, as the check had too few cases like it. On 25 measured binding enthalpies of neutral ligands (mostly CO on transition metals, and amines and ethers on group 13), ωB97M-V is off by a mean of 13 kJ/mol (12%), and misses the marks that were set beforehand.", "check_of_the_search": "Of 139 random reactions that were searched again, with 2.5 times the effort and other random starts, 0 of 263 species and 2 of 32 saddles came out over 4 kJ/mol lower. The largest fall in a barrier was 41 kJ/mol (13%). The reaction enthalpies moved by a mean of 0.1 kJ/mol (0.04%). That leaves out 1 whose repeat hadn't ended.", "products_less_reactants": {"enthalpy_at_298_K_kJ_per_mol": {"ωB97M-V": 65.6, "PBE0-D3(BJ)": 63.6, "r²SCAN-D4": 68.1, "ωB97M(2)": 63.0, "CCSD(T)": 59.9}, "agreement": "The 5 values agree on its sign. They span 8 kJ/mol, or 13% of ωB97M-V's.", "its_parts_kJ_per_mol": {"ωB97M-V electronic energy": 72.8, "spin–orbit shift": -0.3, "PBE0-D3(BJ) zero-point energy": -9.5, "heating to 298 K": 2.6}, "PBE0-D3(BJ)_entropy_at_298_K_J_per_mol_K": 133, "ωB97M-V_Gibbs_energy_at_1_bar_kJ_per_mol": {"298 K": 26, "500 K": -1, "700 K": -27}, "D3(BJ)_dispersion's_part_of_PBE0's_value_kJ_per_mol": 6.2}, "the_broken_bond_in_PBE0-D3(BJ)": {"ligand": "OH2", "distances_Å": {"Sn–O": 2.382}, "bond_order": 0.3, "relaxed_force_constant_N_per_m": 50, "ligand's_intrinsic_charge_e": 0.12, "ligand's_Bader_charge_e": 0.04, "electronic_energy_to_part_the_unrelaxed_fragments_kJ_per_mol": 75, "their_relaxation_afterwards_kJ_per_mol": {"the rest": -3, "the ligand": -1}}, "ceilings_on_the_rate": {"method": "A rough ceiling, as no path was searched: the equilibrium constant, times the rate at which the two products would rejoin if every collision of hard spheres 5 Å across did so, and at most kT/h. A barrier to rejoining, a change of spin or the need to line up makes the real rate lower, perhaps by powers of ten. It's the forward rate alone, in the high-pressure limit, so a small molecule at a reactor's pressure can be far slower, and a surface far faster. The rates aren't checked against measurements, and an error of 10 kJ/mol changes one 8-fold at 300 °C. The methods share their entropies, whose error can be tenfold too, and isn't in the spread.", "200 °C": {"log10_of_the_rate_per_s": {"ωB97M-V": 9.7, "PBE0-D3(BJ)": 9.9, "r²SCAN-D4": 9.4, "ωB97M(2)": 10.0, "CCSD(T)": 10.3}, "spread_across_methods_in_powers_of_ten": 0.9, "in_ωB97M-V": {"set_by": "the products' parting", "ΔH_kJ_per_mol": 64, "log10_of_the_prefactor_of_exp(−ΔH/RT)_per_s": 16.8}}, "300 °C": {"log10_of_the_rate_per_s": {"ωB97M-V": 10.9, "PBE0-D3(BJ)": 11.1, "r²SCAN-D4": 10.7, "ωB97M(2)": 11.2, "CCSD(T)": 11.4}, "spread_across_methods_in_powers_of_ten": 0.8, "in_ωB97M-V": {"set_by": "the products' parting", "ΔH_kJ_per_mol": 63, "log10_of_the_prefactor_of_exp(−ΔH/RT)_per_s": 16.6}}, "400 °C": {"log10_of_the_rate_per_s": {"ωB97M-V": 11.8, "PBE0-D3(BJ)": 11.9, "r²SCAN-D4": 11.6, "ωB97M(2)": 12.0, "CCSD(T)": 12.2}, "spread_across_methods_in_powers_of_ten": 0.6, "in_ωB97M-V": {"set_by": "the products' parting", "ΔH_kJ_per_mol": 61, "log10_of_the_prefactor_of_exp(−ΔH/RT)_per_s": 16.5}}}, "species": [{"species": "SnCl2(OH2)", "name": "aquadichlorotin", "formula": "H2Cl2OSn", "spin": "singlet", "starts_relaxed": {"by the learned potential": 40, "by DFT, until clearly higher": 3}, "in_PBE0-D3(BJ)": {"bonds_to_the_centre": [{"ligand": "Cl", "count": 2, "distances_Å": {"Sn–Cl": 2.418}, "bond_order": 0.81, "relaxed_force_constant_N_per_m": 141, "ligand's_intrinsic_charge_e": -0.45}, {"ligand": "OH2", "count": 1, "distances_Å": {"Sn–O": 2.382}, "bond_order": 0.3, "relaxed_force_constant_N_per_m": 50, "ligand's_intrinsic_charge_e": 0.12}], "angles_degrees": {"Cl–Sn–Cl": [98], "Cl–Sn–O": [81]}, "centre's_charge_e": {"intrinsic": 0.79, "Bader": 1.26}, "dipole_moment_D": 2.67, "highest_filled_level_eV": -7.7, "orbital_gap_eV": 5.81, "zero_point_energy_kJ_per_mol": 71.1, "entropy_at_298_K_J_per_mol_K": 361, "strongest_harmonic_infrared_bands_[cm⁻¹,km/mol]": [[308, 97], [332, 47], [610, 360], [1640, 49], [3807, 132]], "atoms_Å": "Sn 0.000 0.000 0.000; Cl 1.132 -0.535 -2.069; Cl 1.645 -0.904 1.524; O -0.556 -2.311 -0.159; H 0.059 -2.670 0.497; H -0.157 -2.514 -1.017"}}, {"species": "SnCl2", "name": "tin dichloride", "formula": "Cl2Sn", "spin": "singlet", "spins_tried": ["singlet", "triplet"], "starts_relaxed": {"by the learned potential": 14, "by DFT, until clearly higher": 6}, "in_PBE0-D3(BJ)": {"bonds_to_the_centre": [{"ligand": "Cl", "count": 2, "distances_Å": {"Sn–Cl": 2.364}, "bond_order": 0.95, "relaxed_force_constant_N_per_m": 193, "ligand's_intrinsic_charge_e": -0.39}], "angles_degrees": {"Cl–Sn–Cl": [98]}, "centre's_charge_e": {"intrinsic": 0.79, "Bader": 1.21}, "dipole_moment_D": 3.18, "highest_filled_level_eV": -8.05, "orbital_gap_eV": 4.89, "zero_point_energy_kJ_per_mol": 4.9, "entropy_at_298_K_J_per_mol_K": 305, "strongest_harmonic_infrared_bands_[cm⁻¹,km/mol]": [[120, 3], [339, 99], [357, 48]], "atoms_Å": "Sn 0.000 0.000 0.000; Cl -2.146 -0.925 0.359; Cl 0.854 -1.678 -1.430"}}, {"species": "H2O", "name": "water", "formula": "H2O", "smiles": "O", "spin": "singlet"}], "run_times": ["search over shapes, conformers and spins, with the learned potential OrbMol-v2, 3 runs (3 to 6 atoms): 10 to 41 s each on 4 vCPUs (AMD EPYC, Intel Xeon).", "PBE0-D3(BJ) relaxations and vibrations, in the DFT code, 3 runs (3 to 6 atoms): 7 to 200 s each on 4 vCPUs (AMD EPYC).", "single points in four functionals, with PBE0's charges and bond orders, in the DFT code, 3 runs (3 to 6 atoms): 13 to 70 s each on 4 vCPUs (AMD EPYC).", "PBE0 single points without and with spin–orbit coupling, in the DFT code, 3 runs (3 to 6 atoms): 3 to 8 s each on 4 vCPUs (AMD EPYC).", "CCSD(T) in a triple-zeta basis, and MP2 in a quadruple-zeta one, in the DFT code, 2 runs (3 to 6 atoms): 8 to 26 s each on 8 vCPUs (AMD EPYC).", "CCSD(T) in a triple-zeta basis, and MP2 in a quadruple-zeta one, in the DFT code (3 atoms): 3 s on 4 vCPUs (AMD EPYC).", "PBE0-D3(BJ) single points of the two unrelaxed fragments, in the DFT code (3 atoms): 7 s on 4 vCPUs (AMD EPYC)."]}